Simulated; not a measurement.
{"formula": "Y2RuIr3Si4", "space_group": "P-4m2", "property": "Bader charges", "method": {"name": "r²SCAN, with Bader's analysis of the density", "program": "our DFT code", "known_error": "In our tests on over 100 crystals, our DFT code's and VASP's mean charges of an element differed by 0.01 e in the median, and by about 0.3 e at most, in perchlorates, where our DFT code's match a calculation with all the electrons."}, "notes": ["Sites are numbered by element in the order of the structure's list, and are given only where an element's atoms differ by 0.05 e or more.", "A Bader charge is not an oxidation state: in a salt it's usually smaller, and in an alloy it also counts how the atoms share the space.", "Our own script averages the atoms' charges, and gives any maximum of the density on a bond between two like atoms of a non-metal or metalloid to those atoms.", "Electrons between the atoms, as in an electride, count as an atom's unless the density has a maximum there.", "The values leave out spin–orbit coupling."], "values": {"mean_charges_e": {"Y": 1.82, "Ru": -0.95, "Ir": -2.27, "Si": 1.03}, "charges_of_unlike_sites_e": {"Ir1": -1.81, "Ir2": -2.5, "Si1": 1.1, "Si2": 1.1, "Si3": 0.96}, "mean_basin_volumes_Å3": {"Y": 14.4, "Ru": 19.1, "Ir": 24.9, "Si": 10.9}}, "structure": {"cell": {"a": 4.157, "c": 9.597}, "sites": [["Y", "2g", 0, 0.5, 0.2506], ["Ru", "1a", 0, 0, 0], ["Ir", "1b", 0.5, 0.5, 0], ["Ir", "2g", 0, 0.5, 0.6276], ["Si", "1c", 0.5, 0.5, 0.5], ["Si", "1d", 0, 0, 0.5], ["Si", "2g", 0, 0.5, 0.8755]], "relaxed_in": "r²SCAN", "starting_structure": "a calculated one from the Alexandria database"}, "ground_state": {"method": "r²SCAN", "program": "our DFT code", "energy_above_hull_meV_per_atom": 47, "magnetic_order": "none"}, "run_times": {"this_property": ["Our DFT code, r²SCAN single point with Bader charges (10 atoms, 576 k-points): 74 s on 4 vCPUs (AMD EPYC)."]}}